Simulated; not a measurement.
{"formula": "MnRuIrGe", "space_group": "F-43m", "property": "plasma frequency and Fermi velocity", "method": {"name": "r²SCAN", "program": "The DFT code and BoltzTraP2 26.3.1", "known_error": "In our tests on 28 metals, its plasma frequencies missed the measured ones by 13% in the median and were mostly too high, most of all in the magnets Fe and FeSn, at 1.7 and 2.6 times the measured."}, "notes": ["BoltzTraP2 interpolated the bands from 299 irreducible k-points. The sums over the Fermi surface are at 300 K, without spin–orbit coupling, averaged over magnetic domains. The plasma frequency is Drude's, unscreened. All electrons are taken to have one mean free path λ, which isn't calculated. Correlations that make electrons heavier are left out.", "These are the figures of the magnetic order that is given, and can change much with that order.", "The remaining notes are on the crystal's structure and ground state.", "r²SCAN can give a metal moments that are too large, or that the real one lacks, and can choose the wrong order."], "caution": "The crystal's structure or ground state is in some doubt; see the notes after the results.", "values": {"plasma_frequency_eV": 3.11, "rms_fermi_velocity_1e5_m_per_s": 3.87, "resistivity_times_mean_free_path_1e-16_ohm_m2": 20.8}, "structure": {"cell": {"a": 6.023}, "sites": [["Mn", "4a", 0, 0, 0], ["Ru", "4c", 0.25, 0.25, 0.25], ["Ir", "4d", 0.75, 0.75, 0.75], ["Ge", "4b", 0.5, 0.5, 0.5]], "relaxed_in": "r²SCAN", "starting_structure": "a calculated one from the Alexandria database"}, "ground_state": {"method": "r²SCAN", "program": "dft", "energy_above_hull_meV_per_atom": 19, "magnetic_order": "antiferromagnetic"}, "notes_on_the_results": {"notes": ["On their own k-mesh, these sums have 0.34 states per eV and atom at the Fermi level.", "The remaining notes are on the crystal's structure and ground state.", "In its magnetic order, a distortion strains the crystal by up to 0.2% and shifts atoms by up to 0.03 Å, which is averaged out in the structure that is given."]}, "run_times": {"this_property": ["r²SCAN single point with band energies, 5 runs (16 atoms, 1,024 k-points, spin-polarised): from 46 s (bands at 49 k-points) to 2.0 min (bands at 299 k-points) on 16 vCPUs, summing to 7.5 min.", "BoltzTraP2, band interpolation and Boltzmann transport, 3 runs (16 atoms, 18 bands): from 4 s (49 irreducible k-points) to 6 s (299 irreducible k-points) on 4 vCPUs (AMD EPYC), summing to 14 s.", "Together these used 2.0 vCPU-hours."]}}